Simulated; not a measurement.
{"title": "Bi in place of Ge, by its depth in H-covered Ge(110)", "sort": "surface segregation", "process": "epitaxy on Ge from the vapour, or its doping, pretreatment or contamination", "equation": "Bi (deep) + Ge (shallow) → Bi (shallow) + Ge (deep)", "surface": "H-covered Ge(110): unreconstructed. Each dangling bond bears H.", "series": [{"series": "surface segregation, as the dopant changes (crystal: Ge; face: (110); cover: H)", "what_changes": "the dopant", "here": "Bi"}, {"series": "surface segregation, as the crystal changes (dopant: Bi; face: (110); cover: H)", "what_changes": "the crystal", "here": "Ge"}, {"series": "surface segregation, as the face changes (dopant: Bi; crystal: Ge; cover: H)", "what_changes": "the face", "here": "(110)"}, {"series": "surface segregation, as the cover changes (dopant: Bi; crystal: Ge; face: (110))", "what_changes": "the cover", "here": "H"}], "method": {"slab": "The slab has 9 atomic layers, and was built at the bulk's r²SCAN+rVV10 lattice constants. Its lowest layer is held, as is the underside's ending of H. The top's reconstruction and cover were chosen, and weren't tested against others. The dopant was relaxed from the lattice's sites. No other form, such as an interstitial, was searched for. For this record DFT relaxed all but the 24 held atoms of the slab's 132 (BiGe₁₀₇H₂₄), in a periodic cell of 12.00 by 11.31 Å at 90° (1.36 nm²) that is 32.5 Å high.", "dft": "Plane-wave PAW DFT in our DFT code, with a cutoff of 510 eV (around which the plane waves fade out), a 2×2 mesh of k-points shifted from Γ by 0.5 and 0.5 of a step, Gaussian smearing of 0.02 eV and a dipole correction. Each gas is one molecule in a box, at the same cutoff. Structures were converged on r²SCAN+rVV10's own forces, to 0.03 eV/Å unless a doubt says otherwise, by our optimiser, in which a learned potential only chooses the next point. Each energy is then a single point with a search for lower electronic states, magnetic ones included. The values in HSE06-D3(BJ), rev-vdW-DF2, RPBE and ωB97M-V are such single points on r²SCAN+rVV10's structures, and not those methods' own minima or saddles. RPBE has no dispersion term, so can put a state that dispersion binds, as it does a large adsorbed molecule, far too high. The values on a finer k-mesh are single points on the same structures.", "search": "Each slab was relaxed by DFT from the built lattice, with no search for rebuilt forms, so a lower form may exist.", "warnings": "The optimiser's points go through the program's interface for dynamics, which can warn of a trajectory's energy whenever the search jumps to an unrelated structure. A real change of electronic state at a given structure shows against its single point, and is then listed as a doubt."}, "known_errors": ["This sort of step missed our check against measurements. Against 6 measured segregation enthalpies on Si(001) and Ge(001), r²SCAN+rVV10 was off by 0.29 eV on average (53% of their mean size), and too low in 4. On the same structures the error was 0.30 eV (53%) in HSE06-D3(BJ), 0.26 eV (47%) in rev-vdW-DF2, 0.28 eV (51%) in RPBE. Of 9 differences over 0.3 eV between those cases, r²SCAN+rVV10 had the right sign in 8, and was off by 0.39 eV (72%) on average. The references are all one laboratory's, from growth that may not have reached equilibrium, and no compound was checked.", "On our structures, mostly of non-metals, VASP's single points repeated 133 of r²SCAN+rVV10's barriers to 0.008 eV on average (1% of their mean size), and 159 reaction energies to 0.012 eV (1%). A finer k-mesh moved such values by under 0.01 eV on average (under 1%), and by 0.17 eV at most.", "Segregation energies can depend more on the k-mesh than that average, where the dopant gives a carrier. A dopant can also give its carrier to the surface's own states, and its energy then needn't have levelled off by the deep reference's layer.", "Energies are electronic ones, extrapolated to no smearing, with no zero-point, thermal or entropy terms and no spin–orbit coupling. They hold for this slab and coverage, and the slab's size wasn't varied for this case."], "values": [{"quantity": "segregation energy to the top atomic layer", "definition": "The neutral slab's energy with the Bi atom there, less that with it in the sixth atomic layer, so it's negative where the shallower site is favoured. There is one Bi atom to 136 Å² of the face, so neither state is the dilute bulk's. In a covered site the Bi atom starts bonded to that site's H.", "eV": {"r²SCAN+rVV10": -0.24, "HSE06-D3(BJ)": -0.12, "rev-vdW-DF2": -0.22, "RPBE": -0.31, "r²SCAN+rVV10 on a finer k-mesh": -0.16}, "agreement": "The slab's 3 methods with dispersion agree on the sign, and span 0.12 eV, or 50% of r²SCAN+rVV10's value. RPBE, without dispersion, has the same sign as r²SCAN+rVV10."}, {"quantity": "segregation energy to the second atomic layer", "definition": "As for the value before, at this site.", "eV": {"r²SCAN+rVV10": -0.16, "HSE06-D3(BJ)": -0.1, "rev-vdW-DF2": -0.11, "RPBE": -0.18, "r²SCAN+rVV10 on a finer k-mesh": -0.09}, "agreement": "The slab's 3 methods with dispersion agree on the sign, and span 0.06 eV, or 38% of r²SCAN+rVV10's value. RPBE, without dispersion, has the same sign as r²SCAN+rVV10."}, {"quantity": "segregation energy to the third atomic layer", "definition": "As for the value before, at this site.", "eV": {"r²SCAN+rVV10": -0.01, "HSE06-D3(BJ)": 0.01, "rev-vdW-DF2": -0.01, "RPBE": -0.02, "r²SCAN+rVV10 on a finer k-mesh": 0.01}, "agreement": "The slab's 3 methods with dispersion lie on both sides of zero, and span 0.02 eV."}, {"quantity": "segregation energy to the fourth atomic layer", "definition": "As for the value before, at this site.", "eV": {"r²SCAN+rVV10": -0.02, "HSE06-D3(BJ)": -0.02, "rev-vdW-DF2": -0.02, "RPBE": -0.02, "r²SCAN+rVV10 on a finer k-mesh": -0.01}, "agreement": "The slab's 3 methods with dispersion agree on the sign, and span 0.00 eV."}, {"quantity": "segregation energy to the top atomic layer, with that site's H gone to the gas as ½ H₂", "definition": "The energy of the slab with a bare Bi atom in its top layer and of half a H₂ molecule, less that of the wholly covered slab with the Bi atom in the sixth atomic layer.", "eV": {"r²SCAN+rVV10": -1.7, "HSE06-D3(BJ)": -1.67, "rev-vdW-DF2": -1.59, "RPBE": -1.7, "r²SCAN+rVV10 on a finer k-mesh": -1.62}, "agreement": "The slab's 3 methods with dispersion agree on the sign, and span 0.11 eV, or 6% of r²SCAN+rVV10's value. RPBE, without dispersion, has the same sign as r²SCAN+rVV10."}], "states": {"about": "All of these are r²SCAN+rVV10's, unless a key names another method. An atom's number is its place in the cell, and a bonded neighbour is any atom within about 1.3 times the sum of the covalent radii, which at a saddle can be a mere contact. Bader's charges are left out where their basins were doubtful, and on a slab with covalent bonds between like atoms, where their signs can mislead. Löwdin's are on another scale, and are too positive by the electrons that their orbitals miss, as their mean shows. Atoms' moments are Hirshfeld's. A slab's gap and edges are those of the whole thin slab at its k-points, surface states and underside included, so they aren't the material's own. Those points omit Γ, so they can overstate even the slab's gap, and serve only to compare states. Where a molecule has no bound empty level, its LUMO is a state of its box. The dipole is the whole cell's, and is positive where its positive end is on top.", "each": [{"state": "Bi in the top atomic layer", "formula": "BiGe₁₀₇H₂₄", "forms_relaxed_by_dft": 1, "bonded_neighbours_Å": {"Bi8": "H131 1.84, Ge4 2.72, Ge5 2.72, Ge20 3.28"}, "loewdin_charges_e": {"Bi8": 0.27, "mean of all atoms": 0.03}, "moments_muB": {"cell": 1.0, "Ge20": 0.39, "H131": 0.11}, "gap_eV": {"r²SCAN+rVV10": 0.54, "HSE06-D3(BJ)": 0.82}, "band_edges_from_the_vacuum_eV": {"r²SCAN+rVV10": {"highest_filled": -4.7, "lowest_empty": -4.16}, "HSE06-D3(BJ)": {"highest_filled": -4.85, "lowest_empty": -4.03}}, "dipole_e_Å": -0.07, "positions_Å": "Ge4 1.92 4.14 23.29; Ge5 6.08 4.14 23.29; Bi8 4.00 5.68 24.15; Ge20 4.00 7.09 21.19; H131 4.00 4.76 25.74"}, {"state": "Bi in the second atomic layer", "formula": "BiGe₁₀₇H₂₄", "forms_relaxed_by_dft": 1, "bonded_neighbours_Å": {"Bi20": "Ge23 2.71, Ge22 2.71, Ge32 2.75, Ge8 3.01"}, "loewdin_charges_e": {"Bi20": 0.28, "mean of all atoms": 0.03}, "moments_muB": {"cell": 1.0, "Ge8": 0.4}, "gap_eV": {"r²SCAN+rVV10": 0.67, "HSE06-D3(BJ)": 0.91}, "band_edges_from_the_vacuum_eV": {"r²SCAN+rVV10": {"highest_filled": -4.37, "lowest_empty": -3.7}, "HSE06-D3(BJ)": {"highest_filled": -4.45, "lowest_empty": -3.54}}, "dipole_e_Å": -0.06, "positions_Å": "Ge8 4.00 5.16 24.06; Bi20 4.00 6.87 21.59; Ge22 1.92 8.58 21.25; Ge23 6.08 8.58 21.25; Ge32 4.00 5.62 19.15"}, {"state": "Bi in the third atomic layer", "formula": "BiGe₁₀₇H₂₄", "forms_relaxed_by_dft": 1, "bonded_neighbours_Å": {"Bi32": "Ge28 2.71, Ge29 2.71, Ge44 2.73, Ge20 2.74"}, "loewdin_charges_e": {"Bi32": 0.29, "mean of all atoms": 0.03}, "moments_muB": {"cell": 1.0, "Ge20": 0.12}, "gap_eV": {"r²SCAN+rVV10": 0.16, "HSE06-D3(BJ)": 0.28}, "band_edges_from_the_vacuum_eV": {"r²SCAN+rVV10": {"highest_filled": -3.45, "lowest_empty": -3.28}, "HSE06-D3(BJ)": {"highest_filled": -3.39, "lowest_empty": -3.1}}, "dipole_e_Å": 0.07, "positions_Å": "Ge20 4.00 7.23 21.59; Ge28 1.82 4.09 19.27; Ge29 6.18 4.09 19.27; Bi32 4.00 5.70 19.32; Ge44 4.00 7.22 17.05"}, {"state": "Bi in the fourth atomic layer", "formula": "BiGe₁₀₇H₂₄", "forms_relaxed_by_dft": 1, "bonded_neighbours_Å": {"Bi44": "Ge47 2.71, Ge46 2.71, Ge32 2.72, Ge56 2.72"}, "loewdin_charges_e": {"Bi44": 0.3, "mean of all atoms": 0.03}, "moments_muB": {"cell": 1.0}, "gap_eV": {"r²SCAN+rVV10": 0.14, "HSE06-D3(BJ)": 0.26}, "band_edges_from_the_vacuum_eV": {"r²SCAN+rVV10": {"highest_filled": -3.46, "lowest_empty": -3.32}, "HSE06-D3(BJ)": {"highest_filled": -3.39, "lowest_empty": -3.13}}, "dipole_e_Å": 0.04, "positions_Å": "Ge32 4.00 5.51 19.52; Bi44 4.00 7.07 17.28; Ge46 1.80 8.66 17.27; Ge47 6.20 8.66 17.27; Ge56 4.00 5.51 15.05"}, {"state": "Bi in the sixth atomic layer", "formula": "BiGe₁₀₇H₂₄", "forms_relaxed_by_dft": 1, "bonded_neighbours_Å": {"Bi68": "Ge70 2.71, Ge71 2.71, Ge80 2.71, Ge56 2.72"}, "loewdin_charges_e": {"Bi68": 0.3, "mean of all atoms": 0.03}, "moments_muB": {"cell": 1.0}, "gap_eV": {"r²SCAN+rVV10": 0.13, "HSE06-D3(BJ)": 0.25}, "band_edges_from_the_vacuum_eV": {"r²SCAN+rVV10": {"highest_filled": -3.48, "lowest_empty": -3.35}, "HSE06-D3(BJ)": {"highest_filled": -3.4, "lowest_empty": -3.16}}, "dipole_e_Å": -0.03, "positions_Å": "Ge56 4.00 5.50 15.51; Bi68 4.00 7.08 13.29; Ge70 1.80 8.66 13.27; Ge71 6.20 8.66 13.27; Ge80 4.00 5.52 11.07"}, {"state": "Bi in the top atomic layer, without that site's H", "formula": "BiGe₁₀₇H₂₃", "forms_relaxed_by_dft": 1, "bonded_neighbours_Å": {"Bi8": "Ge5 2.71, Ge4 2.71, Ge20 2.74"}, "loewdin_charges_e": {"Bi8": 0.22, "mean of all atoms": 0.03}, "gap_eV": {"r²SCAN+rVV10": 1.44, "HSE06-D3(BJ)": 1.81}, "band_edges_from_the_vacuum_eV": {"r²SCAN+rVV10": {"highest_filled": -4.59, "lowest_empty": -3.14}, "HSE06-D3(BJ)": {"highest_filled": -4.74, "lowest_empty": -2.94}}, "dipole_e_Å": 0.05, "positions_Å": "Ge4 1.96 4.21 23.21; Ge5 6.04 4.21 23.21; Bi8 4.00 5.92 23.73; Ge20 4.00 7.07 21.25"}, {"state": "H₂ in the gas", "formula": "H₂", "bonded_neighbours_Å": {"H1": "H2 0.74"}, "loewdin_charges_e": {"H1": 0.04, "mean of all atoms": 0.04}, "homo_lumo_gap_eV": {"r²SCAN+rVV10": 10.91, "HSE06-D3(BJ)": 11.48}}]}, "run_times": ["r²SCAN+rVV10 relaxation in our DFT code, with the learned potential PET-MAD choosing the steps, 5 runs (132 atoms): 635 to 4,304 s each on 32 vCPUs (AMD EPYC, Intel Xeon).", "r²SCAN+rVV10 single point in our DFT code, with a search for lower electronic states, 5 runs (132 atoms): 296 to 590 s each on 32 vCPUs (AMD EPYC, Intel Xeon).", "r²SCAN+rVV10 relaxation in our DFT code, with the learned potential PET-MAD choosing the steps (131 atoms): 971 s on 16 vCPUs (Intel Xeon).", "r²SCAN+rVV10 single point in our DFT code, with a search for lower electronic states (131 atoms): 386 s on 16 vCPUs (AMD EPYC).", "r²SCAN+rVV10 relaxation of a molecule in our DFT code, with the learned potential PET-MAD choosing the steps (2 atoms): 15 s on 8 vCPUs (AMD EPYC).", "r²SCAN+rVV10 single point of a molecule in our DFT code, with a search for lower electronic states, 2 runs (2 atoms): 18 to 20 s each on 8 vCPUs (AMD EPYC).", "rev-vdW-DF2 single point in our DFT code, with a search for lower electronic states, 5 runs (132 atoms): 253 to 1,308 s each on 32 vCPUs (AMD EPYC 9755, Intel Xeon).", "RPBE single point in our DFT code, with a search for lower electronic states, 5 runs (132 atoms): 164 to 726 s each on 32 vCPUs (AMD EPYC, AMD EPYC 9755, Intel Xeon).", "HSE06-D3(BJ) single point in our DFT code, with a search for lower electronic states, 5 runs (132 atoms): 707 to 1,597 s each on 60 vCPUs (AMD EPYC, Intel Xeon).", "r²SCAN+rVV10 single point in our DFT code, with a search for lower electronic states, 6 runs (131 to 132 atoms): 657 to 1,070 s each on 60 vCPUs (AMD EPYC).", "rev-vdW-DF2 single point in our DFT code, with a search for lower electronic states (131 atoms): 418 s on 16 vCPUs (AMD EPYC 9755).", "RPBE single point in our DFT code, with a search for lower electronic states (131 atoms): 226 s on 16 vCPUs (Intel Xeon 6975P-C).", "HSE06-D3(BJ) single point in our DFT code, with a search for lower electronic states (131 atoms): 36 s on one H100.", "ωB97M-V single point in our DFT code, with a search for lower electronic states (131 atoms): 3,850 s on 32 vCPUs (AMD EPYC).", "rev-vdW-DF2 single point of a molecule in our DFT code, with a search for lower electronic states (2 atoms): 9 s on 8 vCPUs (AMD EPYC).", "RPBE single point of a molecule in our DFT code, with a search for lower electronic states (2 atoms): 6 s on 8 vCPUs (AMD EPYC).", "HSE06-D3(BJ) single point of a molecule in our DFT code, with a search for lower electronic states (2 atoms): 9 s on 8 vCPUs (AMD EPYC).", "ωB97M-V single point of a molecule in our DFT code, with a search for lower electronic states (2 atoms): 22 s on 8 vCPUs (AMD EPYC)."]}